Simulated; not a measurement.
{"formula": "Ti2RhGa", "space_group": "F-43m", "property": "magnetic ground state among collinear orders", "method": {"name": "r²SCAN", "program": "dft", "known_error": "On metals with no moment on V to Ni or in an f shell in our tests, it told rightly whether a magnet has a net moment or is an antiferromagnet in 4 of 7, gave moments to 7 of 18 that have no magnetic order, and made weak magnets' moments several times too large. Its competing phases and elements may have used any of our builds. Put on one zero, their energies agreed within 0.13 meV per atom in nine of ten, but about one magnetic run in fifty ended in another state."}, "notes": ["The moments are spins alone, and a site's is that within a sphere whose radius is about 0.4 of its atom's shortest bond.", "A label such as Ti1 counts that element's sites, in the structure's order.", "The polarisation is averaged over about 0.1 eV.", "r²SCAN can give a metal moments that are too large, or that the real one lacks, and can choose the wrong order."], "caution": "Some of these results are doubtful; see the notes after them.", "structure": {"cell": {"a": 6.21}, "sites": [["Ti", "4a", 0, 0, 0], ["Ti", "4c", 0.25, 0.25, 0.25], ["Rh", "4b", 0.5, 0.5, 0.5], ["Ga", "4d", 0.75, 0.75, 0.75]], "relaxed_in": "r²SCAN", "starting_structure": "a calculated one from the Open Quantum Materials Database"}, "values": {"magnetic_order": "ferromagnetic", "kind_of_order_is_decided_in_this_method": true, "net_moment_μB_per_formula_unit": 2.05, "magnetisation_T": 0.4, "site_moments_μB": {"Ti1": 1.13, "Ti2": 0.65, "Rh": -0.13, "Ga": -0.03}, "spin_polarisation_at_fermi_level_percent": 80, "list_of_orders": [{"order": "parallel spins", "energy_meV_per_magnetic_atom": 0}, {"order": "spins opposed in 1/4 of the Ti1–Ti2 pairs at 2.69 Å, half of the Ti1–Ti1 pairs at 4.39 Å and 3/4 of the Ti1–Ti2 pairs at 5.15 Å", "energy_meV_per_magnetic_atom": 50}, {"order": "spins opposed in 1/4 of the Ti1–Ti2 pairs at 2.69 Å, half of the Ti1–Ti1 pairs at 4.39 Å and 7/12 of the Ti1–Ti2 pairs at 5.15 Å", "energy_meV_per_magnetic_atom": 50}]}, "ground_state": {"method": "r²SCAN", "program": "dft", "energy_above_hull_meV_per_atom": 54}, "notes_on_the_results": {"notes": ["By their coarse meshes of k-points, the list's energies can be several meV off.", "This is the lowest state found from ten collinear starts. The list's distances and energies, per Ti, are from rougher runs with fewer k-points, on the structure relaxed from parallel spins. With the two compared states relaxed and with the full k-points, the best other state lies 39 meV per Ti higher. The list leaves out further states, from +72 up.", "It isn't a half-metal: the minority spin has a gap of 0.67 eV, but the Fermi level lies 0.09 eV below it."]}}